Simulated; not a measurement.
{"formula": "Nb2Fe3Sn", "space_group": "P6_3/mmc", "property": "relaxed structure and formation energy", "method": {"name": "r²SCAN", "program": "dft", "known_error": "On magnetic metals in our tests, it missed measured formation enthalpies by 0.08 eV per atom and volumes by 2% on average. Its competing phases and elements may have used any of our builds. Put on one zero, their energies agreed within 0.13 meV per atom in nine of ten, but about one magnetic run in fifty ended in another state."}, "notes": ["A learned potential took the relaxation's first steps, and DFT finished it. No distortion of lower symmetry was looked for, except any that an order of spins or orbitals brings, so the crystal may be unstable against one.", "The values with spin–orbit coupling rest on a further run, with no atom moved and the spins started along c. All the others leave it out.", "The hull is built from a list of measured and predicted phases of these elements, in the same method. Most of those were relaxed by a learned potential and then loosely by DFT, which in a few left the potential's cell as it was.", "In our tests the cohesive energies of 22 transition metals missed by 0.4 eV per atom on average, and a compound carries its elements' errors in proportion.", "The states at the Fermi level are averaged over about 0.1 eV.", "The formation energy is relative to bcc Nb, ferromagnetic bcc Fe and grey Sn.", "Our list of phases has no other structure of this formula, so none was compared.", "r²SCAN puts the magnetic metals Cr, Fe and Co too low in energy beside many of their compounds, so one that has been made can seem unstable, most of all where that element is among its competing phases. In our tests, the formation energies of CoSb, Co₂P, Zr₂Co, HfCo₂, FeGe, FeSi and Cr₃Si lay about 0.1 to 0.2 eV per atom above measured ones, but those of Pt's alloys with Cr or Fe (CrPt₃, FePt, FePt₃ and Fe₃Pt) lay about as far below. r²SCAN puts grey tin, the reference for Sn, about 0.1 eV per atom too far below white tin, the metal (against the real difference in Mehl et al., arXiv:2010.07168). So a metal's formation energy can be about 0.1 eV too high for each Sn atom, as our fit to measured intermetallics also finds, with a wide scatter. That changes its energy above the hull only where elemental Sn is a competing phase.", "r²SCAN can give a metal moments that are too large, or that the real one lacks, and can choose the wrong order."], "structure": {"cell": {"a": 4.978, "c": 8.506}, "sites": [["Nb", "4f", "1/3", "2/3", 0.0657], ["Fe", "6h", 0.8243, 0.6486, 0.25], ["Sn", "2a", 0, 0, 0]], "relaxed_in": "r²SCAN", "before_relaxation": {"source": "a calculated one from the Alexandria database", "space_group": "P6_3/mmc", "cell": {"a": 4.987, "c": 8.344}, "sites": [["Nb", "4f", "1/3", "2/3", 0.072], ["Fe", "6h", 0.8219, 0.6438, 0.25], ["Sn", "2a", 0, 0, 0]]}}, "values": {"formation_energy_eV_per_atom": -0.046, "energy_above_hull_meV_per_atom": 58, "cohesive_energy_eV_per_atom": 5.07, "band_gap_eV": 0.0, "states_at_fermi_level_per_eV_per_atom": 0.65, "unenhanced_sommerfeld_coefficient_mJ_per_K2_per_mol_of_atoms": 1.53, "density_g_per_cm3": 8.59, "volume_Å3_per_atom": 15.21, "magnetic_order": "antiferromagnetic", "kind_of_order_is_decided_in_this_method": true, "net_moment_μB_per_formula_unit": 0.0, "formation_energy_with_spin_orbit_eV_per_atom": -0.048, "band_gap_with_spin_orbit_eV": 0.0, "states_at_fermi_level_with_spin_orbit_per_eV_per_atom": 0.64, "dimensions_of_bonding": 3, "is_polar": false, "nearest_neighbours_Å": {"Fe–Fe": 2.35, "Fe–Sn": 2.61, "Nb–Sn": 2.93}, "neighbours": {"Nb": "3 Sn at 2.93 Å, 9 Fe (6 at 2.94 and 3 at 3.01 Å) and 4 Nb (3 at 3.08 and 1 at 3.14 Å)", "Fe": "4 Fe (2 at 2.35 and 2 at 2.62 Å), 2 Sn at 2.61 Å and 6 Nb (4 at 2.94 and 2 at 3.01 Å) [icosahedron]", "Sn": "6 Fe at 2.61 Å and 6 Nb at 2.93 Å [icosahedron]"}, "lowest_mixture_of_other_formulas": [{"formula": "Fe", "share_of_atoms": 0.5}, {"formula": "Nb3Sn", "space_group": "Pm-3n", "share_of_atoms": 0.296, "formation_energy_eV_per_atom": -0.226, "structure_is_from": "the Materials Project"}, {"formula": "Nb6Sn5", "space_group": "Immm", "share_of_atoms": 0.204, "formation_energy_eV_per_atom": -0.183, "structure_is_from": "the Materials Project"}], "energy_above_that_mixture_meV_per_atom": 58}, "run_times": {"relaxation_and_ground_state": ["The learned potential PET-OMat, first guess at the structure, which DFT may not use (12 atoms): 10 s on 4 vCPUs (AMD EPYC).", "r²SCAN single point, 6 runs (12 atoms): from 10 s (245 k-points, light settings) to 21 s (245 k-points, spin-polarised, light settings) on 4 vCPUs (AMD EPYC), summing to 94 s.", "r²SCAN single point, 13 runs (spin-polarised): from 9 s to 23 s (both of those: 12 atoms, 245 k-points, light settings) on 16 vCPUs (AMD EPYC), summing to 3.6 min.", "r²SCAN relaxation, 3 runs (12 atoms, 320 k-points, spin-polarised): from 15 s to 28 s (both of those: 6 steps) on 16 vCPUs (AMD EPYC), summing to 70 s.", "r²SCAN single point with band energies (12 atoms, 600 k-points, bands at 125 k-points, spin-polarised): 30 s on 16 vCPUs (AMD EPYC).", "r²SCAN single point with density of states (12 atoms, 144 k-points, 1,152-point k-mesh for the density of states, spin-polarised): 18 s on 16 vCPUs (AMD EPYC).", "r²SCAN+SOC single point with density of states (12 atoms, 144 k-points, 1,152-point k-mesh for the density of states): 40 s on 16 vCPUs (AMD EPYC).", "Together these used 1.8 vCPU-hours."]}}